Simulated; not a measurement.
{"formula": "Sc6AlSn2", "space_group": "P-62m", "property": "Mössbauer parameters", "of": {"nucleus": "119Sn"}, "method": {"name": "r²SCAN", "program": "dft", "known_error": "In our tests its isomer shifts missed 27 measured ones by 0.12 mm/s on average, and its splittings were typically a quarter off, and too large for tin(II)."}, "notes": ["The parameters are for atoms at rest. Velocities are for the γ ray of 23.87 keV. The splitting has the sign of eQVzz, for the excited level's tabulated quadrupole moment Q of −132 mb (Stone, IAEA, INDC(NDS)-0833, 2021).", "The hyperfine field rests on the calculated magnetic order, leaves out its orbital and dipolar parts, and isn't given as a value. At Sb in Pd₂MnSb it was 15% too large (Phys. Rev. C 13, OSTI 7362589).", "The isomer shift is against CaSnO₃ or SnO₂, from the density at the nucleus by a straight line that is fitted to the measured shifts of 27 sites. How well it ranks similar crystals hasn't been tested.", "Spin–orbit coupling is left out, which can move the gradients at and beside Sn. In our tests it moved some heavy elements' by next to nothing, and Bi's in Bi₂Se₃ by over half.", "The gradients are those of the magnetic state, whose order, uneven filling of the orbitals or slight distortion can give a site a gradient or an asymmetry that the structure's symmetry forbids.", "The remaining notes are on the crystal's structure and ground state.", "r²SCAN can give a metal moments that are too large, or that the real one lacks, and can choose the wrong order."], "values": {"sites": {"Sn": {"isomer_shift_mm_per_s": 1.76, "quadrupole_splitting_mm_per_s": -0.6, "Vzz_1e21_V_per_m2": 7.23, "asymmetry": 0, "Vzz_axis": "along c", "contact_hyperfine_field_T": null}}}, "structure": {"cell": {"a": 7.702, "c": 4.117}, "sites": [["Sc", "3f", 0.4061, 0, 0], ["Sc", "3g", 0.7527, 0, 0.5], ["Al", "1a", 0, 0, 0], ["Sn", "2d", "1/3", "2/3", 0.5]], "relaxed_in": "r²SCAN", "starting_structure": "a calculated one from the Alexandria database"}, "ground_state": {"method": "r²SCAN", "program": "dft", "energy_above_hull_meV_per_atom": 35, "magnetic_order": "ferromagnetic"}, "notes_on_the_results": {"notes": ["At Sn the calculation gives a contact hyperfine field of −11.8 T, counted as positive along the crystal's net spin moment.", "By Löwdin's projections, Sn's valence shell holds 1.44 s and 3.59 p electrons, of which the p orbital along the axis of Vzz holds 1.14 electrons, and the two across it 1.23 each on average. These counts move charge from anions to cations, so they compare only between sites with like neighbours, and to about 0.03 electron. In our tests an imbalance of under 0.2 electron followed the gradient poorly. In a few test crystals an s electron was worth about +3.6 mm/s of shift, and a p electron −0.4."]}, "run_times": {"this_property": ["r²SCAN single point with electric field gradients, 2 runs (9 atoms, spin-polarised): 78 s (1,296 k-points) and 2.3 min (2,420 k-points) on 16 vCPUs (Intel Xeon).", "r²SCAN single point (9 atoms, 588 k-points, spin-polarised): 2.8 min on 4 vCPUs (Intel Xeon).", "Together these used 69 vCPU-minutes."]}}